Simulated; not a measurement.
{"formula": "VMo2Cr3", "space_group": "Cmmm", "property": "orbital make-up of the electronic states", "method": {"name": "r²SCAN, with Löwdin's projections of the states", "program": "our DFT code", "known_error": "In our tests on 61 crystals, our DFT code and VASP agreed within 0.05 eV on a centre and 1 point on a share nine times in ten, but another choice of orbitals often changes a share by 10 to 60% of itself, and typically moves a centre by 0.1 eV, or by 0.3 for an early metal's d and 0.7 for a metal's p."}, "notes": ["Our DFT code projects the states on free atoms' orbitals, made orthogonal by Löwdin's method, and our own script averages over energy, so counts and shares are approximate.", "A shell's centre is the mean energy of the middle 80% of its filled states, over all its element's atoms, and its marks are the means around their 10% and 90% points. Its count includes its share of the bonds, so a formally empty shell has one too.", "Energies are from the Fermi level, and states are counted down to −17 eV. A shell may have gaps between its marks, so its centre is a mean and needn't be a level. Weight in a distant band can pull a mark far out, and the centre too.", "Densities of states are of both spins, and are converged to about 5%, except beside narrow peaks and in dips. Those at the Fermi level are averaged over about 0.1 eV, so beside a steep edge they take in its tail.", "The rest of the states lies in shells that aren't named, such as most elements' outer s, or in no orbital, as between the atoms. Most metals' empty p shells aren't projected on, so their neighbours' counts and shares take in part of that weight.", "The remaining notes are on the crystal's structure and ground state.", "r²SCAN puts the magnetic metals Cr, Fe and Co too low in energy beside many of their compounds, so one that has been made can seem unstable, most of all where that element is among its competing phases.", "r²SCAN can give a metal moments that are too large, or that the real one lacks, and can choose the wrong order."], "values": {"filled_shells": {"V 3d": {"electrons_per_atom": 3.8, "centre_eV": -1.74, "lower_mark_eV": -3.6, "upper_mark_eV": -0.5}, "Mo 4d": {"electrons_per_atom": 5.2, "centre_eV": -2.76, "lower_mark_eV": -4.3, "upper_mark_eV": -1.0}, "Cr 3d": {"electrons_per_atom": 5.1, "centre_eV": -1.99, "lower_mark_eV": -3.8, "upper_mark_eV": -0.7}}, "states_at_the_fermi_level_per_eV_per_atom": 0.39, "mean_states_per_eV_per_atom_in_ranges_from_the_fermi_level": {"−1.5 to 0 eV": 1.2, "−0.3 to 0 eV": 0.44, "0 to 0.3 eV": 0.39, "0 to 1.5 eV": 0.87}, "shares_at_the_fermi_level_percent": {"Cr 3d": 41, "Mo 4d": 22, "V 3d": 17, "the rest": 20}, "states_at_the_fermi_level_per_eV_per_atom_of_its_element": {"V 3d": 0.4, "Mo 4d": 0.26, "Cr 3d": 0.32}}, "structure": {"cell": {"a": 4.231, "b": 12.666, "c": 2.992}, "sites": [["V", "2a", 0, 0, 0], ["Mo", "4i", 0, 0.3351, 0], ["Cr", "2c", 0.5, 0, 0.5], ["Cr", "4j", 0, 0.1657, 0.5]], "relaxed_in": "r²SCAN", "starting_structure": "a calculated one from the Alexandria database"}, "ground_state": {"method": "r²SCAN", "program": "our DFT code", "energy_above_hull_meV_per_atom": 153, "magnetic_order": "ferrimagnetic"}, "notes_on_the_results": {"notes": ["Within 1.5 eV of the Fermi level the density of states, per eV and atom and averaged over about 0.1 eV, is highest (2.13) at +1.45 eV. Within 1.5 eV of the Fermi level it is lowest (0.38) at +0.15 eV."]}, "run_times": {"this_property": ["Our DFT code, r²SCAN single point with density of states (6 atoms, 972 k-points, 5,632-point k-mesh for the density of states, spin-polarised): 55 s on 16 vCPUs (AMD EPYC)."]}}